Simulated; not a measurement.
{"guest": "Ni", "face": "Ru(10-10)", "about": "Ni in place of Ru, from the face inwards. That bears on whether it gathers at the face of a growing film of Ru, or is buried in it.", "method": "Plane-wave PAW DFT in VASP 6.6.1, with its usual datasets at 450 eV. rev-vdW-DF2 made the structures, from the proposals of the learned potential PET-MAD. RPBE, BEEF-vdW and r²SCAN+rVV10 are single points on those, with all lengths scaled to each one's own lattice. The face is an ideal one, in a small cell with no other defect, and energies are electronic unless they say otherwise. The slab is Ru60, 10.0 Å thick with its lowest 18 atoms held, in a cell of 0.69 nm² by 23.7 Å. Its k-mesh is 3×3 for structures and 4×4 shifted for energies, which are extrapolated from a Gaussian smearing of 0.2 eV, and have a dipole correction. The slab's runs have no spin, and each state was tested for a magnet from one start in rev-vdW-DF2. Against rev-vdW-DF2's, lengths are +0.9% in RPBE, +0.8% in BEEF-vdW, -0.3% in r²SCAN+rVV10. The guest is counted from ferromagnetic solid Ni, and the atom that it replaces from solid Ru.", "search": "One Ru atom was replaced in each of 4 of its planes. At each site, PET-MAD relaxed 32 starts up to 1.5 Å off the site, and DFT the lowest one or two that stayed within 2.4 Å of it and left the other atoms on theirs. Any structure in which whole planes of the film had slid was set aside, even if lower, since these values are for the unfaulted film. The guest may be lower between the atoms, on top of the face, or where a neighbour has filled the site, none of which is sought here, and nor is any barrier.", "known_errors": ["Our check against measurements, mostly quoted ones, had only lone atoms in pure metals, with no halogen and only two on a lattice site. It added the interstitials' zero-point energies. For the deepest H's energy against the enthalpy of solution in the bulk, in 14 cases (H), rev-vdW-DF2 was off by a mean 0.11 eV (24% of their mean size), and by 21% in the changes between them, which met our mark. The first figure is 42% in RPBE, 52% in BEEF-vdW and 23% in r²SCAN+rVV10. For the face's state against the deepest, beside the enthalpy of segregation, in 15 cases (C, S, Si and H), rev-vdW-DF2 was off by a mean 0.29 eV (23% of their mean size), and by 56% in the changes between them, which missed our mark. The first figure is 25% in RPBE, 25% in BEEF-vdW and 30% in r²SCAN+rVV10. Those on a lattice site were off by 0.70 eV (50%) and 0.75 eV (79%), against measurements that we had marked beforehand as weak.", "In random samples, the differences between a case's states and tops moved by a mean 0.01 eV (1% of their mean size) and at most 0.10 eV, in 174 cases, with two more k-points each way in rev-vdW-DF2. Lone atoms' formation energies then moved by a mean 0.01 eV (1% of their mean size) and at most 0.14 eV, in 171 cases. The Bader charges' grid wasn't tested.", "Our DFT code, a second code with its own datasets, differed on the energies between states and tops by a mean 0.02 eV (1% of their mean size) and at most 0.14 eV, in 122 cases, and in r²SCAN+rVV10 by a mean 0.02 eV (1% of their mean size) and at most 0.15 eV, in 122 cases. It didn't repeat the formation energies.", "On lattice sites, a larger slab moved those differences in rev-vdW-DF2 by a mean 0.11 eV (13% of their mean size) and at most 0.53 eV, in 18 cases, and the formation energies by a mean 0.09 eV (5% of their mean size) and at most 0.59 eV, in 20 cases.", "Between the atoms, a larger slab moved those differences in rev-vdW-DF2 by a mean 0.08 eV (4% of their mean size) and at most 0.37 eV, in 9 cases, and the formation energies by a mean 0.05 eV (4% of their mean size) and at most 0.20 eV, in 9 cases.", "With three times the starts, on the same potential, 1 of 119 states and 1 of 15 tops were new or over 0.05 eV lower."], "sites": [{"site_under_the_outermost_atoms_Å": 0.0, "the_guest_lies": "in the site", "formation_energy_eV": {"rev-vdW-DF2": -0.36, "RPBE": -0.33, "BEEF-vdW": -0.33, "r²SCAN+rVV10": -0.28, "range": "0.08 eV, 25% of their mean size", "signs": "agree"}, "energy_over_that_at_4.6_Å_eV": {"rev-vdW-DF2": -0.68, "RPBE": -0.61, "BEEF-vdW": -0.64, "r²SCAN+rVV10": -0.67, "range": "0.07 eV, 11% of their mean size", "signs": "agree"}, "in_rev-vdW-DF2": {"move_off_the_site_Å": 0.11, "height_over_the_clean_face's_outermost_atoms_Å": -0.11, "nearest_neighbours_Å": {"Ru": [2.55, 2.55, 2.58, 2.58, 2.58, 2.58, 2.69, 2.69]}, "bader_charge_e": -0.03, "largest_move_of_a_film_atom_Å": 0.03, "it_and_its_neighbours_Å": "Ni 0.00 0.00 -0.11; Ru 1.35 0.00 -2.27; Ru -1.35 0.00 -2.27; Ru 1.34 2.13 -0.68; Ru -1.34 -2.13 -0.68; Ru -1.34 2.13 -0.68; Ru 1.34 -2.13 -0.68; Ru 2.69 0.00 -0.02; Ru -2.69 0.00 -0.03"}}, {"site_under_the_outermost_atoms_Å": 0.7, "the_guest_lies": "in the site", "formation_energy_eV": {"rev-vdW-DF2": 0.03, "RPBE": 0.02, "BEEF-vdW": 0.01, "r²SCAN+rVV10": 0.12, "range": "0.11 eV, of values near zero", "signs": "too near zero to tell"}, "energy_over_that_at_4.6_Å_eV": {"rev-vdW-DF2": -0.29, "RPBE": -0.26, "BEEF-vdW": -0.3, "r²SCAN+rVV10": -0.27, "range": "0.04 eV, 14% of their mean size", "signs": "agree"}, "in_rev-vdW-DF2": {"move_off_the_site_Å": 0.03, "height_over_the_clean_face's_outermost_atoms_Å": -0.72, "nearest_neighbours_Å": {"Ru": [2.6, 2.6, 2.62, 2.62, 2.62, 2.62, 2.67, 2.67, 2.69, 2.7]}, "bader_charge_e": -0.03, "largest_move_of_a_film_atom_Å": 0.03, "it_and_its_neighbours_Å": "Ni 0.00 0.00 -0.72; Ru 0.00 -2.12 -2.22; Ru 0.00 2.12 -2.22; Ru 1.36 2.13 -0.02; Ru -1.36 2.13 -0.02; Ru 1.36 -2.13 -0.02; Ru -1.36 -2.13 -0.02; Ru -1.35 0.00 -3.01; Ru 1.35 0.00 -3.01; Ru -2.69 0.00 -0.70; Ru 2.70 0.00 -0.70"}}, {"site_under_the_outermost_atoms_Å": 3.0, "the_guest_lies": "in the site", "formation_energy_eV": {"rev-vdW-DF2": 0.45, "RPBE": 0.42, "BEEF-vdW": 0.43, "r²SCAN+rVV10": 0.53, "range": "0.11 eV, 24% of their mean size", "signs": "agree"}, "energy_over_that_at_4.6_Å_eV": {"rev-vdW-DF2": 0.13, "RPBE": 0.13, "BEEF-vdW": 0.12, "r²SCAN+rVV10": 0.13, "range": "0.01 eV, 8% of their mean size", "signs": "agree"}, "in_rev-vdW-DF2": {"move_off_the_site_Å": 0.03, "height_over_the_clean_face's_outermost_atoms_Å": -3.03, "nearest_neighbours_Å": {"Ru": [2.64, 2.64, 2.64, 2.64, 2.64, 2.64, 2.68, 2.68, 2.69, 2.69, 2.72, 2.72]}, "bader_charge_e": 0.03, "largest_move_of_a_film_atom_Å": 0.03, "it_and_its_neighbours_Å": "Ni 0.00 0.00 -3.03; Ru -1.34 -2.14 -2.26; Ru 1.34 -2.14 -2.26; Ru -1.34 2.14 -2.26; Ru 1.34 2.14 -2.26; Ru 0.00 2.14 -4.58; Ru 0.00 -2.14 -4.58; Ru -1.34 0.00 -0.71; Ru 1.34 0.00 -0.71; Ru 1.35 0.00 -5.36; Ru -1.35 0.00 -5.36; Ru 2.72 0.00 -3.01; Ru -2.72 0.00 -3.01"}}, {"site_under_the_outermost_atoms_Å": 4.6, "the_guest_lies": "in the site", "formation_energy_eV": {"rev-vdW-DF2": 0.32, "RPBE": 0.29, "BEEF-vdW": 0.31, "r²SCAN+rVV10": 0.39, "range": "0.10 eV, 31% of their mean size", "signs": "agree"}, "in_rev-vdW-DF2": {"move_off_the_site_Å": 0.02, "height_over_the_clean_face's_outermost_atoms_Å": -4.61, "nearest_neighbours_Å": {"Ru": [2.63, 2.63, 2.63, 2.63, 2.66, 2.66, 2.69, 2.7, 2.71, 2.71, 2.72, 2.72]}, "bader_charge_e": 0.0, "largest_move_of_a_film_atom_Å": 0.05, "it_and_its_neighbours_Å": "Ni 0.00 0.00 -4.61; Ru 1.34 2.14 -5.36; Ru 1.34 -2.14 -5.36; Ru -1.34 2.14 -5.36; Ru -1.34 -2.14 -5.36; Ru 0.00 -2.14 -3.03; Ru 0.00 2.14 -3.03; Ru 1.35 0.00 -6.95; Ru -1.35 0.00 -6.95; Ru -1.35 0.00 -2.27; Ru 1.35 0.00 -2.27; Ru 2.72 0.00 -4.60; Ru -2.72 0.00 -4.60"}}], "run_times": ["rev-vdW-DF2 single points on a crystal at several volumes in VASP, 2 runs (1 to 2 atoms): 356 to 370 s each on 16 vCPUs (AMD EPYC).", "RPBE single points on a crystal at several volumes in VASP, 2 runs (1 to 2 atoms): 41 to 45 s each on 16 vCPUs (AMD EPYC).", "BEEF-vdW single points on a crystal at several volumes in VASP, 2 runs (1 to 2 atoms): 380 to 384 s each on 16 vCPUs (AMD EPYC).", "r²SCAN+rVV10 single points on a crystal at several volumes in VASP, 2 runs (1 to 2 atoms): 106 to 132 s each on 16 vCPUs (AMD EPYC).", "a search with the learned potential PET-MAD, 5 runs (60 atoms): 43 to 64 s each on 16 vCPUs (AMD EPYC).", "rev-vdW-DF2 relaxation of a slab in VASP, with the learned potential PET-MAD choosing the steps, 6 runs (60 atoms): 913 to 1,802 s each on 16 vCPUs (AMD EPYC, Intel Xeon).", "rev-vdW-DF2 single point on a slab in VASP, with Bader's charges by critic2, 5 runs (60 atoms): 833 to 1,452 s each on 16 vCPUs (AMD EPYC).", "RPBE, BEEF-vdW and r²SCAN+rVV10 single points on a slab in VASP, 5 runs (60 atoms): 2,669 to 5,195 s each on 16 vCPUs (AMD EPYC, Intel Xeon).", "rev-vdW-DF2 test for spin in VASP, 5 runs (60 atoms): 1,815 to 4,439 s each on 16 vCPUs (AMD EPYC)."]}